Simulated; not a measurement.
{"formula": "Sr2MnSbSe5", "space_group": "Cmc2_1", "property": "plasma frequency and Fermi velocity", "method": {"name": "r²SCAN+rVV10", "program": "The DFT code and BoltzTraP2 26.3.1", "known_error": "In our tests on 28 metals, its plasma frequencies missed the measured ones by 13% in the median and were mostly too high, most of all in the magnets Fe and FeSn, at 1.7 and 2.6 times the measured."}, "notes": ["BoltzTraP2 interpolated the bands from 234 irreducible k-points. The sums over the Fermi surface are at 300 K, without spin–orbit coupling. The plasma frequency is Drude's, unscreened. All electrons are taken to have one mean free path λ, which isn't calculated. Correlations that make electrons heavier are left out.", "These are the figures of the magnetic order that is given, and can change much with that order.", "The remaining notes are on the crystal's structure and ground state.", "Without a U, r²SCAN+rVV10 can turn an insulating sulfide or selenide with moments into a metal, as r²SCAN did GaV₄S₈ in our tests, though most such metals had no gap in HSE06 either.", "r²SCAN+rVV10 can give a metal moments that are too large, or that the real one lacks, and can choose the wrong order."], "caution": "The crystal's structure or ground state is in some doubt; see the notes after the results.", "structure": {"cell": {"a": 4.148, "b": 18.08, "c": 12.759}, "sites": [["Sr", "4a", 0, 0.1112, 0], ["Sr", "4a", 0, 0.1264, 0.3562], ["Mn", "4a", 0, 0.4479, 0.2638], ["Sb", "4a", 0, 0.2048, 0.6544], ["Se", "4a", 0, 0.026, 0.6688], ["Se", "4a", 0, 0.2853, 0.0049], ["Se", "4a", 0, 0.3138, 0.3166], ["Se", "4a", 0, 0.3493, 0.676], ["Se", "4a", 0, 0.4912, 0.9311]], "relaxed_in": "r²SCAN+rVV10", "starting_structure": "a calculated one from the Alexandria database"}, "values": {"plasma_frequency_eV": 1.26, "rms_fermi_velocity_1e5_m_per_s": 2.08, "resistivity_times_mean_free_path_1e-16_ohm_m2": 69.0, "lowest_plasma_frequency_eV": 0.64, "highest_plasma_frequency_eV": 1.67, "resistivity_times_mean_free_path_along_best_axis_1e-16_ohm_m2": 40.0, "resistivity_times_mean_free_path_along_worst_axis_1e-16_ohm_m2": 220, "spin_polarisation_of_current_percent": 73}, "ground_state": {"method": "r²SCAN+rVV10", "program": "dft", "energy_above_hull_meV_per_atom": 59, "magnetic_order": "ferromagnetic", "kind_of_order_is_decided_in_this_method": false}, "notes_on_the_results": {"notes": ["The plasma frequency is 1.67 eV along a, 1.24 along c and 0.64 along b, with a root mean square of 1.26.", "The resistivity times λ is 40.0 × 10⁻¹⁶ Ω m² along a, 72.0 along c and 220 along b, with a harmonic mean of 69.0.", "The mean plasma frequency is 1.17 eV for the majority spin and 0.46 eV for the minority spin, which add in squares. In these sums the two spins have 0.32 and 0.05 states per eV and atom, with root-mean-square velocities of 2.08 and 2.07 × 10⁵ m/s. With one relaxation time, the current's spin polarisation is 73%, in favour of the majority spin.", "The remaining notes are on the crystal's structure and ground state.", "The magnetic order is undecided, since the lowest states are too close to rank with confidence."]}, "run_times": {"this_property": ["r²SCAN+rVV10 single point with band energies, 5 runs (18 atoms, 192 k-points, spin-polarised): from 86 s (bands at 48 k-points) to 4.8 min (bands at 320 k-points) on 16 vCPUs (AMD EPYC), summing to 16 min.", "BoltzTraP2, band interpolation and Boltzmann transport, 3 runs (18 atoms, 10 bands): from 2 s (48 irreducible k-points) to 3 s (234 irreducible k-points) on 4 vCPUs (Intel Xeon), summing to 8 s.", "Together these used 4.3 vCPU-hours."]}}